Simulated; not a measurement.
{"formula": "Ca2PdGe3", "space_group": "P6/mmm", "property": "surface energy and work function", "of": {"face": "(1 0 -1 0)", "termination": "half a plane of Ca, with PdGe at 1.23 Å beneath it as cut"}, "method": {"name": "r²SCAN on a slab", "program": "dft", "known_error": "In our r²SCAN tests, work functions were 0.2 eV too low on average and up to 0.7 (37 faces of 16 crystals), and five elements' mean surface energies within 21% of measurement; compounds' are untested."}, "notes": ["The surface stress is rough: in our test on one face of a metal, it went from 0.8 to 1.9 N/m with the mesh and the thickness.", "The cut leaves half of one plane on each side, and a face that ends in a whole plane can have very different values.", "The cut breaks 22.4 Ca–Ge (3.23 Å), 11.2 Ca–Pd (3.23 Å) and 5.6 Pd–Ge (2.45 Å) bonds per nm², for the two new faces together.", "The slab is bare and stoichiometric. A learned potential (PET-OMat) chose its cut and starting positions, from which r²SCAN relaxed it. A reconstruction may have been missed, and no other thickness was tried."], "values": {"surface_energy_J_per_m2": 1.26, "work_function_eV": 2.52, "tensile_surface_stress_averaged_over_directions_N_per_m": -0.6, "outer_atoms_move_out_from_slab_middle_A": {"Ca": -0.48}}, "structure": {"cell": {"a": 8.489, "c": 4.2}, "sites": [["Ca", "1a", 0, 0, 0], ["Ca", "3f", 0.5, 0, 0], ["Pd", "2d", "1/3", "2/3", 0.5], ["Ge", "6m", 0.1665, 0.333, 0.5]], "relaxed_in": "r²SCAN", "starting_structure": "a calculated one from the Open Quantum Materials Database", "slab": {"atoms": 24, "thickness_A": 14.7, "surface_cell": {"a": 4.2, "b": 8.49, "gamma": 90.0}}}, "ground_state": {"method": "r²SCAN", "program": "dft", "energy_above_hull_meV_per_atom": 0, "magnetic_order": "none"}, "notes_on_the_results": {"notes": ["Another cut of this face gives 1.31 J/m², as the mean of its two sides.", "Another cut of this face gives 1.21 J/m²."]}, "run_times": {"this_property": ["The learned potential PET-OMat, first guess at the structure, which DFT may not use (12 atoms): 10 s on 4 vCPUs (AMD EPYC).", "The learned potential PET-OMat, screening and relaxations of candidate slabs, 3 runs (at most 112 atoms): from 1.8 min (1 face) to 4.0 min (10 faces) on 16 vCPUs (AMD EPYC), summing to 7.7 min.", "r²SCAN relaxation in a fixed cell, 6 runs (cell with vacuum): from 39 s (24 atoms, 45 k-points, 4 steps) to 4.9 min (72 atoms, 15 k-points, 7 steps) on 16 vCPUs (AMD EPYC), summing to 11 min.", "r²SCAN single point, 11 runs: from 26 s (12 atoms, 832 k-points) to 4.8 min (72 atoms, 28 k-points, cell with vacuum) on 16 vCPUs (AMD EPYC), summing to 14 min.", "Together these used 8.7 vCPU-hours.", "These runs were for 6 cuts of its faces together."]}}